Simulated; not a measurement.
{"property": "binding of a point defect to a dislocation", "host": "InP", "host_structure": "zinc-blende", "dislocation": "90° Shockley partial", "burgers_vector": "1/6⟨112⟩, 2.41 Å long", "line": "⟨110⟩", "glide_plane": "{111}", "core": "In core", "form": "glide set, with the double-period reconstruction", "defect": "Fe in place of In", "series": ["Substitutes for In, and its vacancy, at the 90° Shockley partial (In core; double period) in InP, by defect", "Fe in place of In at the dislocations of InP, by dislocation"], "definition": "The defect's energy in the perfect crystal less that at its best place found at the core, each over the same cell without it, so that a positive value means attraction. The defect is defined by the atoms added and removed, and may take any shape. The main value has the Fermi level 64% of the way up each method's own gap, which is about as near to the middle as the clean cores stay neutral in HSE06, and on each side the charge that HSE06 makes stable there, among those found. The cores' own bands keep their filling.", "cell": "A periodic cell of 576 atoms, 16.7 Å long along the line, has two straight dislocations of opposite sign, joined by a ribbon of intrinsic stacking fault. Each lies 20 Å from the nearest other, and the cell was strained to cancel its mean stress, except along the line. The two cores are chemically unlike, and can carry opposite charges, which shifts each one's electrostatic potential. One dislocation takes the defect.", "method": "Plane-wave PAW DFT in our DFT code, at 0 K, with no vibrations or spin–orbit coupling. Every run has a cutoff of 330 eV (the middle of its fade, and below the program's default for many elements) and Gaussian smearing of 0.01 eV. r²SCAN relaxed the structures, at its own lattice. The values in HSE06 and a dielectric-dependent r²SCAN hybrid (10.3% exact exchange, which is 1/ε∞ in r²SCAN) are single points on those. Each supercell's energy follows our DFT code's search for lower electronic states, magnetic ones included. The reference is a perfect supercell of 576 atoms with the same length along the line. Forces are under 0.02 eV/Å, at the k-point (¼, ¼, ¼). Charged cells have Kumagai and Oba's correction, with r²SCAN's static permittivity (a mean of 12.7), and the two cells are aligned by the potential at the atoms farthest from the cores. A charge counts only where our own test finds its carriers bound to the defect, and not spread through the cell or along a core. A carrier that only a hybrid's own relaxation would trap is missed.", "search": "At the core the learned potential PET-OMat made 64 relaxations, from unlike sites and from random leaps. At each charge of the main search another learned potential relaxed 44 starts. DFT relaxed 28 structures: the lowest of those and some sites picked for their strain or bonding, and at other charges its own lowest and some with a bond opened, and some for their likeness to the crystal's best. The perfect crystal was searched likewise, with 3 in DFT.", "known_errors": "This kind of calculation missed its small check against measurements. In Si, r²SCAN binds neutral O 44% and neutral B 90% more strongly than measured, and neutral Au 53% more weakly, though measurements average over sites. A weaker check of sites, mostly against images of nitride alloys, passed with 9 of 10: in eight cases in GaN, AlN and diamond (four from one experiment) r²SCAN puts the solute on the observed side of the core, as its size alone would, and in GaN it picks the dislocation that gathers more Al, but not the one that gathers more Mg. Binding energies in other hosts, and the charge levels, are unchecked. In 15 repeats, a cell with 1.8 times the atoms changed r²SCAN's binding by 0.025 eV (3%) on average, and by up to 0.08 eV (20%) for a charged dopant in GaAs. In 5, a longer line changed it by 0.016 eV (1%) on average. In 29 random cases, two searches from different seeds, one twice as wide and neither with exchanges of atoms, gave main values within 0.05 eV in 25. For a vacancy and an interstitial in SiC they differed by 0.6 and 0.7 eV (19 and 66%). In 6 cases the energy at some charge differed by over 0.1 eV, so the other charges and the levels are less sure. On 67 bindings in 14 semiconductors, r²SCAN in VASP differed by 0.024 eV (2%) on average, and at most by 0.18 eV (43%), for Cu in InP. That leaves out five in which VASP ended in another spin state, and those in which it gave no value. In 58 tests of r²SCAN, PBEsol and RPBE on small cells, these settings gave forces within 0.5% of those at 600 eV with the default cores.", "doubts": ["A charged defect's binding here includes the electrostatic potential of a charged line, which depends on the distance to the other core, and in a real crystal on its screening."], "charge": {"at_the_core": 1, "in_the_perfect_crystal": -1}, "binding_energy_eV": {"r²SCAN": 0.48, "HSE06": 0.62, "dielectric-dependent r²SCAN hybrid": 0.46}, "agreement": "All find attraction. They span 0.16 eV, or 31% of their mean size.", "by_charge": {"+3": {"r²SCAN at the core": "3 P at 2.30–2.38 Å, 4.0 μB, but not stable while the clean core is neutral, so the core itself may hold these carriers", "r²SCAN in the perfect crystal": "not calculated"}, "+2": {"r²SCAN at the core": "3 P at 2.29–2.35 Å, 3.0 μB, but not stable while the clean core is neutral, so the core itself may hold these carriers", "r²SCAN in the perfect crystal": "not calculated"}, "+1": {"r²SCAN at the core": "3 P at 2.30–2.32 Å, 4.0 μB", "r²SCAN in the perfect crystal": "leaves holes in a band"}, "0": {"r²SCAN at the core": "3 P at 2.28–2.38 Å, 3.0 μB", "r²SCAN in the perfect crystal": "4 P at 2.37–2.38 Å, 5.0 μB", "binding_eV": {"r²SCAN": 0.21, "HSE06": 0.39}}, "−1": {"r²SCAN at the core": "4 P at 2.41–2.48 Å, 4.0 μB", "r²SCAN in the perfect crystal": "4 P at 2.38–2.39 Å, 4.0 μB", "binding_eV": {"r²SCAN": -0.16, "HSE06": -0.12}}}, "charge_levels": {"about": "Transitions between the charges that count, in eV above the perfect crystal's valence edge, so with no shallow, hydrogen-like ones. HSE06 has only the charges that r²SCAN makes stable in or near its gap, at the core or in the crystal. The core's are given only within the window in which the clean core stays neutral, as judged by the clean array's bands and by opening a bond to trap two carriers.", "r²SCAN": {"crystal's_gap": 1.03, "in_the_perfect_crystal": {"0/−1": 0.71}, "window": [0.54, 1.03], "at_the_core": {"+1/0": 0.89}, "binding_eV_with_the_Fermi_level_at_the_window's_ends": [0.55, -0.12]}, "HSE06": {"crystal's_gap": 1.36, "in_the_perfect_crystal": {"0/−1": 0.62}, "window": [0.82, 1.35], "at_the_core": {"+1/−1": 1.24}, "binding_eV_with_the_Fermi_level_at_the_window's_ends": [0.71, -0.12]}}, "by_place": {"about": "r²SCAN's binding at each unlike place that it relaxed, with the charge 0 there and in the perfect crystal. It leaves out 2 where the defect didn't hold that charge or the other dislocation changed, which may be lower.", "columns": ["x from the core's middle (Å)", "y", "the clean site's volume (% over the crystal's)", "nearest atoms", "binding (eV)"], "rows": [[3.1, 1.1, 8.8, "3 P at 2.28–2.38 Å, with 3 μB, for 5 in the crystal", 0.21], [-0.7, 1.0, 4.5, "3 P + 1 In at 2.28–2.83 Å, with 3 μB, for 5 in the crystal", 0.2], [3.0, 0.8, -2.9, "4 P at 2.34–2.39 Å", 0.18], [-3.5, 0.8, -2.7, "4 P at 2.34–2.40 Å", 0.17], [-1.5, 4.3, -4.2, "4 P at 2.34–2.37 Å", 0.16], [9.4, -9.4, 0.0, "4 P at 2.37–2.38 Å", 0.01, "between the dislocations"], [-0.5, -2.5, 6.3, "4 P at 2.35–2.48 Å", -0.08]]}, "structures_in_r²SCAN": {"about": "Of the main states. Atoms are given in Å from the guest, with z along the line, and at the core y normal to {111}. The crystal's nearest neighbours are 2.56 Å apart. A Löwdin charge depends on its basis, and suits only a comparison of the two places.", "clean_core": {"period_ang": 8.35, "in_8.35_ang_of_line": {"rings_of_3_4_5_or_7_atoms": {"5": 4, "7": 8}, "atoms_without_their_four_usual_neighbours": {"In bonded to 1 In and 3 P": 4}}, "shortest_and_longest_bonds_ang": {"In–P": [2.5, 2.69], "In–In": [2.79, 2.79]}, "least_and_greatest_bond_angle_deg": [94, 139]}, "at_the_core": {"ang_from_the_core's_middle": 3.7, "side": "the extra half-plane's (compressed)", "clean_site's_Voronoi_volume_percent_over_the_crystal's": 8.8, "clean_site's_neighbours": {"In": 1, "P": 3}, "electron's_potential_energy_at_the_clean_site_over_the_far_atoms'_eV": 0.67, "nearest_atoms": "3 P at 2.30–2.32 Å", "ang_off_its_site": 0.7, "host_atoms_that_moved_over_0.3_bonds": 0, "Lowdin_charge_e": 0.94, "moment_added_to_the_cell_muB": 4.0, "guest's_Hirshfeld_moment_muB": 3.34, "charge_correction_eV": 0.06, "atoms": ["Fe 0.00 0.00 0.00", "P 0.46 -1.09 1.98", "P -0.28 2.29 -0.05", "P 0.48 -1.09 -1.99", "In 2.93 -0.28 2.02", "In 2.94 -0.29 -2.11", "In 2.11 3.16 -0.04", "In -3.53 -0.07 1.82", "In -1.39 3.20 2.04", "In -1.39 3.14 -2.18", "In 0.03 -3.64 2.01", "In 0.05 -3.63 -2.08", "In -0.47 -0.25 4.19", "In -0.46 -0.30 -4.21", "P 4.13 -1.16 -0.04", "P 3.26 2.27 2.04", "P 3.26 2.26 -2.12", "P -4.41 -1.09 -0.29"]}, "in_the_perfect_crystal": {"nearest_atoms": "4 P at 2.38–2.39 Å", "ang_off_its_site": 0.0, "host_atoms_that_moved_over_0.3_bonds": 0, "Lowdin_charge_e": 0.98, "moment_added_to_the_cell_muB": 4.0, "guest's_Hirshfeld_moment_muB": 3.34, "charge_correction_eV": 0.05, "atoms": ["Fe 0.00 0.00 0.00", "P -2.25 -0.79 0.00", "P -0.01 2.38 0.00", "P 1.13 -0.80 -1.94", "P 1.13 -0.80 1.94", "In -2.38 -3.33 0.00", "In 2.35 3.36 0.00", "In 0.02 -0.02 -4.11", "In 0.02 -0.02 4.11", "In -3.57 -0.02 2.03", "In -1.18 3.37 2.04", "In -3.57 -0.02 -2.04", "In -1.17 3.37 -2.04", "In 3.55 -0.02 -2.08", "In 1.20 -3.34 -2.08", "In 1.20 -3.34 2.08", "In 3.55 -0.02 2.08"]}}, "run_times": ["r²SCAN relaxation of the host alone in the dipole's cell, with a search for lower electronic states, in our DFT code (576 atoms): 53 s on one H100.", "a search of a defect's sites and shapes, with the learned potential PET-OMat, 2 runs (576 atoms): 147 to 354 s each on 16 vCPUs (AMD EPYC).", "r²SCAN relaxation of the defect in the dipole's cell, with a search for lower electronic states, in our DFT code, 28 runs (576 atoms): 105 to 437 s each on one H100.", "relaxations with a learned potential, and not DFT, 8 runs (576 atoms): 6 to 14 s each on one shared H100.", "HSE06 single point of the defect in the dipole's cell, with a search for lower electronic states, in our DFT code, 4 runs (576 atoms): 557 to 651 s each on one H100.", "HSE06 single point of the host alone in the dipole's cell, with a search for lower electronic states, in our DFT code (576 atoms): 114 s on one H100.", "r²SCAN relaxation of carriers that the clean core traps, in the dipole's cell, with a search for lower electronic states, in our DFT code (576 atoms): 54 s on one H100.", "HSE06 single point of carriers that the clean core traps, in the dipole's cell, with a search for lower electronic states, in our DFT code (576 atoms): 113 s on one H200.", "r²SCAN relaxation of carriers that the clean core traps, in the dipole's cell, with a search for lower electronic states, in our DFT code (576 atoms): 85 s on one H200.", "dielectric-dependent r²SCAN hybrid single point of the defect in the dipole's cell, with a search for lower electronic states, in our DFT code (576 atoms): 511 s on one H100.", "dielectric-dependent r²SCAN hybrid single point of the host alone in the dipole's cell, with a search for lower electronic states, in our DFT code (576 atoms): 139 s on one H200.", "r²SCAN relaxation of the host alone in the perfect supercell, with a search for lower electronic states, in our DFT code (576 atoms): 46 s on one H100.", "r²SCAN relaxation of the defect in the perfect supercell, with a search for lower electronic states, in our DFT code, 3 runs (576 atoms): 129 to 169 s each on one H100.", "HSE06 single point of the defect in the perfect supercell, with a search for lower electronic states, in our DFT code, 2 runs (576 atoms): 873 to 941 s each on one H100.", "HSE06 single point of the host alone in the perfect supercell, with a search for lower electronic states, in our DFT code (576 atoms): 111 s on one H200.", "dielectric-dependent r²SCAN hybrid single point of the defect in the perfect supercell, with a search for lower electronic states, in our DFT code (576 atoms): 758 s on one H100.", "dielectric-dependent r²SCAN hybrid single point of the host alone in the perfect supercell, with a search for lower electronic states, in our DFT code (576 atoms): 148 s on one H200."]}